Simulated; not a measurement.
{"formula": "ZrPd4Zn2In", "space_group": "P4/mmm", "property": "optical response and colour of a metal", "method": {"name": "r²SCAN", "program": "dft", "known_error": "In our tests on 21 metals, its reflectance near 633 nm missed the measured one by 4 percentage points in the median, but by 19 to 28 in copper, TiN and AuAl₂, and in an earlier test by 38 in VN."}, "notes": ["The spectrum is that of independent particles, without local fields or spin–orbit coupling. The free electrons' damping isn't calculated, but taken as 0.1 eV. The transitions between bands are smeared by 0.1 eV, and their lifetimes, which would smooth peaks and dips, are left out.", "A reflectance is a flat surface's at normal incidence, and the colour is that of its mirror reflection in daylight. They and ε are means over polarisations. The film is free-standing and has that mean ε, and the sunlight is AM1.5G. The sphere is far smaller than the wavelength, and a value for a range is a mean over photon energy. The dip is the lowest clear local minimum from 390 to 750 nm, and its place is only rough.", "The lowest plasmon is taken as the first energy at which ε₁ rises through zero with an ε₂ under 2, or under 5 if that zero is sharp. The strongest peak of energy loss can lie far higher. Over 8 eV ε₁ often grazes zero, so the plasmon can be many eV wide, and another zero could have counted. Its energy hasn't been tested against measurement."], "values": {"unscreened_plasma_energy_of_free_electrons_eV": 5.28, "least_unscreened_plasma_energy_over_polarisations_eV": 4.02, "polarisation_of_plasmon_and_onset": "across c", "lowest_plasmon_eV": 12.54, "interband_onset_eV": null, "reflectance_percent": {"450 nm": 49, "550 nm": 43, "633 nm": 40, "650 nm": 42}, "permittivity_at_633_nm": {"ε1": 1.9, "ε2": 11}, "dip_in_reflectance": {"wavelength_nm": 600, "reflectance_percent": 39}, "interband_ε2": {"0.5 eV": 44, "0.75 eV": 29, "1 eV": 24, "1.25 eV": 18, "1.5 eV": 15, "2 eV": 11, "3 eV": 16, "5 eV": 7.6}, "colour_CIELAB": {"L*": 71, "a*": -2, "b*": -7, "C*": 7}, "sunlight_absorbed_by_an_opaque_piece_percent": 43, "daylight_through_a_10_nm_film_percent": 32, "width_of_hyperbolic_range_eV": 0.0, "absorption_of_a_small_sphere_in_water_um2_per_um3": {"400 to 700 nm": 14, "700 to 1350 nm": 8.1}, "mean_interband_ε2_from_800_to_2500_nm": 24}, "structure": {"cell": {"a": 4.613, "c": 6.025}, "sites": [["Zr", "1a", 0, 0, 0], ["Pd", "4i", 0, 0.5, 0.2543], ["Zn", "1b", 0, 0, 0.5], ["Zn", "1c", 0.5, 0.5, 0], ["In", "1d", 0.5, 0.5, 0.5]], "relaxed_in": "r²SCAN", "starting_structure": "a calculated one from the Open Quantum Materials Database"}, "ground_state": {"method": "r²SCAN", "program": "dft", "energy_above_hull_meV_per_atom": 75, "magnetic_order": "none"}, "notes_on_the_results": {"notes": ["The free electrons' plasma energy is 5.28 eV (5.8 across c and 4.0 along c). The plasmon is given for light polarised across c, where the crystal conducts best. That polarisation's ε₁ first rises through zero at 1.85 eV, but with an ε₂ of 8.9 that is too damped to count as a plasmon. The lowest zero that is sharp, or has little loss, is the plasmon at 12.54 eV.", "Up to 8 eV, the mean ε₂ of the transitions between bands has local peaks of 16 at 2.9 eV and 6.8 at 6.8 eV. For light polarised across c, the ε₂ of the transitions between bands is already over 1 at 0.3 eV, the lowest energy that is looked at, so no onset is given. A clear window, in which it stays under 1 just above the plasmon, is looked for only where the plasmon lies under 5 eV.", "At 633 nm, by axis, ε is 2.2 + 8.5i across c and 1.1 + 17i along c. Depending on the polarisation, it reflects 35% across c and 50% along c, a contrast of 15 points.", "Between 0.5 and 5 eV, a small sphere of it in water absorbs with its most prominent peak at 1.80 eV, where its cross-section for each volume is 17 μm² per μm³ and ε is −0.93 + 9.2i for the polarisation that absorbs most. By 5 eV that cross-section has risen further, to 65. The sphere's plasmon needs ε₁ near −3.5 and a small ε₂.", "From 2.40 eV to 3.34 eV, ε₁ is negative for one polarisation and positive for another, and that is the widest of several such stretches. But to count as hyperbolic it has to be larger in size than ε₂ in both, and no such range is 0.05 eV wide. Within that stretch it comes nearest at 2.88 eV, where ε is 5.6 + 18i across c and −4.3 + 13i along c."]}, "run_times": {"this_property": ["r²SCAN single point with independent-particle optics (8 atoms, 490 k-points, 245-point k-mesh for the optics, 127 bands, k·p interpolation between the k-points): 68 s on 4 vCPUs (AMD EPYC)."]}}